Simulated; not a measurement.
{"formula": "CaMgPt2Ga2", "space_group": "P-3m1", "property": "orbital make-up of the electronic states", "method": {"name": "r²SCAN, with Löwdin's projections of the states", "program": "our DFT code", "known_error": "In our tests on 61 crystals, our DFT code and VASP agreed within 0.05 eV on a centre and 1 point on a share nine times in ten, but another choice of orbitals often changes a share by 10 to 60% of itself, and typically moves a centre by 0.1 eV, or by 0.3 for an early metal's d and 0.7 for a metal's p."}, "notes": ["Our DFT code projects the states on free atoms' orbitals, made orthogonal by Löwdin's method, and our own script averages over energy, so counts and shares are approximate.", "A shell's centre is the mean energy of the middle 80% of its filled states, over all its element's atoms, and its marks are the means around their 10% and 90% points. Its count includes its share of the bonds, so a formally empty shell has one too.", "Energies are from the Fermi level, and states are counted down to −12 eV, or −17 for Ga 4s and Ga 4p. A shell may have gaps between its marks, so its centre is a mean and needn't be a level. Weight in a distant band can pull a mark far out, and the centre too.", "Densities of states are of both spins, and are converged to about 5%, except beside narrow peaks and in dips. Those at the Fermi level are averaged over about 0.1 eV, so beside a steep edge they take in its tail.", "The rest of the states lies in shells that aren't named, such as most elements' outer s, or in no orbital, as between the atoms. Most metals' empty p shells aren't projected on, so their neighbours' counts and shares take in part of that weight.", "The empty d shell of Ca is projected on for the shares, and not for the counts.", "The d shell of Ca is wide enough to take in part of the neighbours' states, so its weight at the Fermi level can be too high.", "These states are calculated without spin–orbit coupling, which would split Pt 5d."], "values": {"filled_shells": {"Pt 5d": {"electrons_per_atom": 9.2, "centre_eV": -3.45, "lower_mark_eV": -5.0, "upper_mark_eV": -2.2}, "Ga 4s": {"electrons_per_atom": 1.4, "centre_eV": -6.68, "lower_mark_eV": -9.0, "upper_mark_eV": -1.5}, "Ga 4p": {"electrons_per_atom": 2.6, "centre_eV": -3.19, "lower_mark_eV": -6.1, "upper_mark_eV": -0.4}}, "states_at_the_fermi_level_per_eV_per_atom": 0.41, "mean_states_per_eV_per_atom_in_ranges_from_the_fermi_level": {"−1.5 to 0 eV": 0.35, "−0.3 to 0 eV": 0.41, "0 to 0.3 eV": 0.38, "0 to 1.5 eV": 0.36}, "shares_at_the_fermi_level_percent": {"Ga 4p": 49, "Pt 5d": 21, "Ca 3d": 11, "Ga 4s": 6, "the rest": 12}, "states_at_the_fermi_level_per_eV_per_atom_of_its_element": {"Ca 3d": 0.28, "Pt 5d": 0.26, "Ga 4s": 0.074, "Ga 4p": 0.61}}, "structure": {"cell": {"a": 4.347, "c": 6.921}, "sites": [["Ca", "1a", 0, 0, 0], ["Mg", "1b", 0, 0, 0.5], ["Pt", "2d", "1/3", "2/3", 0.3041], ["Ga", "2d", "1/3", "2/3", 0.7014]], "relaxed_in": "r²SCAN", "starting_structure": "a calculated one from the Alexandria database"}, "ground_state": {"method": "r²SCAN", "program": "our DFT code", "energy_above_hull_meV_per_atom": 0, "magnetic_order": "none"}, "notes_on_the_results": {"notes": ["Within 1.5 eV of the Fermi level the density of states, per eV and atom and averaged over about 0.1 eV, is highest (0.41) at the Fermi level. Within 1.5 eV of the Fermi level it is lowest (0.28) at −1.35 eV."]}, "run_times": {"this_property": ["Our DFT code, r²SCAN single point with density of states, 2 runs (6 atoms, 500 k-points, 3,240-point k-mesh for the density of states): 11 to 17 s each on 16 vCPUs (AMD EPYC).", "Of these, the runs added for the analysis of the shells (methods run: r²SCAN) used 2.9 vCPU-minutes.", "Of these, the runs added for the analysis of the Fermi level (methods run: r²SCAN) used 4.5 vCPU-minutes.", "A calculation may also rest on runs that weren't added for it."]}}